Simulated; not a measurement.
{"formula": "AgNi2CoF8", "space_group": "Cmmm", "property": "magnetic ground state among collinear orders", "method": {"name": "r²SCAN+U (U = 2.4 eV on Ni and 2.3 eV on Co)", "program": "dft", "known_error": "On oxides and halides with a U in our tests, it told rightly whether a magnet has a net moment or is an antiferromagnet in 158 of 184, missed measured ordered moments by 0.3 μB on average, and gave an order to 10 of 11 that really have none. Its competing phases and elements may have used one too. Put on one zero, their energies agreed within 0.13 meV per atom in nine of ten, but about one magnetic run in fifty ended in another state."}, "notes": ["The moments are spins alone, and a site's is that within a sphere whose radius is about 0.4 of its atom's shortest bond.", "A label such as F1 counts that element's sites, in the structure's order."], "caution": "Some of these results are doubtful; see the notes after them.", "values": {"magnetic_order": "ferrimagnetic", "kind_of_order_is_decided_in_this_method": true, "net_moment_μB_per_formula_unit": 0.0, "site_moments_μB": {"Ag": 0.49, "Ni": -1.73, "Co": 2.73, "F1": 0.04, "F3": 0.04}, "list_of_orders": [{"order": "the ground state's order (spins opposed in none of the Ni–Ni pairs at 3.14 Å, none of the Ag–Co pairs at 3.26 Å, all of the Co–Ni pairs at 3.69 Å and none of the Ag–Ag pairs at 4.72 Å)", "energy_meV_per_magnetic_atom": -27}, {"order": "spins opposed in all of the Ni–Ni pairs at 3.14 Å, none of the Ag–Co pairs at 3.26 Å, half of the Co–Ni pairs at 3.69 Å and half of the Ag–Ag pairs at 4.72 Å", "energy_meV_per_magnetic_atom": -19.4}, {"order": "spins opposed in all of the Ni–Ni pairs at 3.14 Å, none of the Ag–Co pairs at 3.26 Å, half of the Co–Ni pairs at 3.69 Å and all of the Ag–Ag pairs at 4.72 Å", "energy_meV_per_magnetic_atom": -17.1}, {"order": "parallel spins", "energy_meV_per_magnetic_atom": 0}, {"order": "Ag opposed to Ni and Co (spins opposed in none of the Ni–Ni pairs at 3.14 Å, all of the Ag–Co pairs at 3.26 Å, none of the Co–Ni pairs at 3.69 Å and none of the Ag–Ag pairs at 4.72 Å)", "energy_meV_per_magnetic_atom": 7.0}, {"order": "Ag and Ni opposed to Co (spins opposed in none of the Ni–Ni pairs at 3.14 Å, all of the Ag–Co pairs at 3.26 Å, all of the Co–Ni pairs at 3.69 Å and none of the Ag–Ag pairs at 4.72 Å)", "energy_meV_per_magnetic_atom": 7.9}]}, "structure": {"cell": {"a": 6.67, "b": 6.694, "c": 6.491}, "sites": [["Ag", "2a", 0, 0, 0], ["Ni", "4l", 0, 0.5, 0.2586], ["Co", "2d", 0, 0, 0.5], ["F", "4g", 0.3169, 0, 0], ["F", "4h", 0.3048, 0, 0.5], ["F", "8n", 0, 0.2067, 0.2769]], "relaxed_in": "r²SCAN+U (U = 2.4 eV on Ni and 2.3 eV on Co)", "starting_structure": "a calculated one from the Alexandria database"}, "ground_state": {"method": "r²SCAN+U", "program": "dft", "energy_above_hull_meV_per_atom": 36}, "notes_on_the_results": {"notes": ["By their coarse meshes of k-points, the list's energies can be several meV off.", "Spins are parallel out to 3.36 Å, and opposed in all of the Co–Ni pairs at 3.69 Å and in all of the Ag–Ni pairs at 3.74 Å.", "This is the lowest state found from 25 collinear starts. The list's distances and energies, per Ag or Ni or Co atom, are from rougher runs with fewer k-points, on the structure relaxed from parallel spins. With the two compared states relaxed and with the full k-points, this state lies 28 meV per Ag or Ni or Co atom below parallel spins. The list leaves out further states, from −16.7 up.", "The electrons with a U may settle in several states, and this is the lowest that a search found in this cell.", "The crystal has moments on Ag, which has no U, and in our tests on such compounds so narrow a gap in r²SCAN+U was typically a seventh of HSE06's."]}}